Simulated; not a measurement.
{"formula": "MgZn4S5", "space_group": "P3m1", "property": "point defect", "of": {"defect": "Li on Mg's site", "site": ["Mg", "1a", 0, 0, 0]}, "method": {"name": "r²SCAN supercell at one k-point, searched from several starting structures in PBEsol, corrected for its size, and set against HSE06's band edges", "program": "VASP 6.6.1, with our DFT code for the band edges and the permittivity, and pydefect 0.10.1 for the correction", "known_error": "Twenty-four acceptors' levels were 0.26 eV from measured ones on average, and mostly too deep, and localised holes were up to 0.8 eV too deep; formation energies were 0.5 eV off for Schottky and Frenkel pairs, nearly all in halides, and a like calculation of neutral oxygen vacancies was 0.8 eV off."}, "notes": ["The remaining notes are on the crystal's structure and ground state.", "The gap in r²SCAN is typically 20 to 30% too narrow, by our tests."], "caution": "Some of these results are doubtful; see the notes after them.", "values": {"host_band_gap_eV": 3.45, "stable_charges": [0, -1], "further_charges_may_be_stable": true, "transition_levels": [{"charges": "0/-1", "above_valence_band_eV": 0.48, "below_conduction_band_eV": 2.97, "kind": "hole localised at the defect"}], "formation_energy_with_fermi_level_at_valence_band_top_eV": {"+1": 1.54, "0": 1.03, "-1": 1.5}, "formation_energy_with_fermi_level_in_mid_gap_eV": -0.22, "growth_for_these_energies": {"favours_the_defect": "most", "chemical_potentials_from_elements_at_0_K_eV": {"Li": -2.27, "Mg": -3.35}, "in_equilibrium_with": ["the phases into which the crystal would decompose, in its place", "elemental S", "solid MgS from the Materials Project", "solid Li₂S from the Materials Project"]}, "unpaired_electrons": {"0": 1, "-1": 0}, "capture_of_a_carrier": {"charge_before": 0, "captures": "electron", "zero_phonon_line_eV": 2.97, "relaxation_energy_eV": 0.49, "mean_phonon_energy_meV": 39, "huang_rhys_factor": 12.6, "classical_barrier_to_nonradiative_capture_eV": 3.11, "emission_peak_if_radiative_eV": 2.48, "emission_width_at_300_K_eV": 0.41}}, "structure": {"cell": {"a": 3.844, "c": 31.549}, "sites": [["Mg", "1a", 0, 0, 0], ["Mg", "1a", 0, 0, 0.2048], ["Zn", "1a", 0, 0, 0.4055], ["Zn", "1a", 0, 0, 0.6023], ["Zn", "1a", 0, 0, 0.7991], ["Zn", "1b", "1/3", "2/3", 0.1022], ["Zn", "1b", "1/3", "2/3", 0.3071], ["Zn", "1b", "1/3", "2/3", 0.5039], ["Zn", "1b", "1/3", "2/3", 0.7007], ["Zn", "1b", "1/3", "2/3", 0.8974], ["S", "1a", 0, 0, 0.1269], ["S", "1a", 0, 0, 0.3313], ["S", "1a", 0, 0, 0.5281], ["S", "1a", 0, 0, 0.725], ["S", "1a", 0, 0, 0.9221], ["S", "1b", "1/3", "2/3", 0.0283], ["S", "1b", "1/3", "2/3", 0.2331], ["S", "1b", "1/3", "2/3", 0.4297], ["S", "1b", "1/3", "2/3", 0.6266], ["S", "1b", "1/3", "2/3", 0.8233]], "relaxed_in": "r²SCAN", "starting_structure": "a calculated one from the Alexandria database"}, "ground_state": {"method": "r²SCAN", "program": "our DFT code", "energy_above_hull_meV_per_atom": 18, "magnetic_order": "none"}, "notes_on_the_results": {"notes": ["Charges from +1 to −1 were calculated, in a supercell of 180 atoms whose images lie 11.5 Å apart. There, at one mean-value k-point, away from Γ, VASP relaxed ten defect structures with PBEsol, and then, with r²SCAN, the best at each charge that the defect held. A relaxation stops, often at its first step in the second functional, once it is predicted to gain under 4 meV more in the first or 8 meV in the second, and that gain is counted. One that runs out of steps may have up to 50 meV left. The size correction (after Kumagai and Oba) uses a static permittivity of 8.0 to 8.2 by axis. Of two sites it is on the one that is lowest at a charge of −1, by 0.04 eV in PBEsol. Its other charges were started only there, and on another site its levels may differ.", "Aligned by the mean electrostatic potential, HSE06's valence-band top lies 0.46 eV below r²SCAN's, and its conduction-band bottom 0.18 eV above r²SCAN's, whose gap is 2.81 eV with the supercell's settings. Unless it is said below, a deep level stays put while those edges move, so its depth changes by that edge's shift.", "At the level (0/−1) the hole is localised on a single S (one with 1 Li, 2 Mg and 1 Zn neighbours). Its energy is taken from the orbital that it empties, in the distorted cell with that orbital filled, since r²SCAN would spread it out, and moves with the valence-band top from r²SCAN to HSE06. It isn't known whether the defect can turn positive, since no starting structure put a second hole into the first one's distortion.", "At a charge of −1, it has 4 S at 2.33 to 2.42 Å, where Mg had 4 S at 2.39 to 2.46 Å. At a charge of 0 the defect has the localised hole. 57% of its orbital is on one S, with 22% in all on three more S nearby. The first S's bond to Zn, of 2.29 Å, lengthens by 0.07 Å, its bond to Li, of 2.33 Å, lengthens by 0.31 Å, and its 2 bonds to Mg, of 2.36 Å, lengthen by 0.10 Å. The S moves 0.20 Å relative to those neighbours.", "At a charge of +1 it or the atoms near it can rearrange, but the best such structure that was found misses being stable by 0.52 eV where it comes nearest: it has 4 S at 2.27 to 2.41 Å, where Mg had 4 S at 2.39 to 2.46 Å, and lies 0.5 Å off the site, and 2 S atoms have moved 0.9 Å off their sites, and two S have formed a bond of 2.13 Å.", "These energies put the crystal 18 meV per atom above its competing phases of other formulas, which is within the functional's error, so it is taken as level with them, which narrows the chemical potentials' range or fixes them.", "At a charge of 0 the defect can capture an electron from the conduction-band bottom, which frees 2.97 eV. The atoms then move, by 2.9 amu^½ Å in mass-weighted distance, and give 0.49 eV to phonons, so the emission peaks at 2.48 eV. Of that relaxation, 0.04 eV is the correction for the cell's size, mostly for the ions' polarisation beyond it. The motion and its forces are only those within the cell. By the forces that set off that motion, the phonons' mean energy is 39 meV, and so the Huang–Rhys factor is 13. That makes the band 0.33 eV wide at half its height in the cold, and 0.41 eV at 300 K. The two states' parabolas cross 3.1 eV up, which is the classical barrier to capture without light. Any error in HSE06's gap passes into these energies. Stiff modes rule the phonons' mean energy, so the Huang–Rhys factor is a lower bound. In our tests in GaN, this method's emission peaks were 0.15 to 0.9 eV too low.", "With the Fermi level less than 1.95 eV below the conduction-band bottom its energy is below zero, so it would form until it had pushed the Fermi level back.", "Only the nearest neighbours are listed, so longer bonds may be left out. HSE06 often makes so wide a gap too narrow, by a few tenths of an eV or, in the widest, by over 2 eV, so levels may lie further from one edge or both than is given, and one just inside the true gap may be missed. The edges' error also passes into the formation energies of charged states, and of those with a shallow or localised carrier."]}, "run_times": {"this_property": ["Our DFT code, r²SCAN single point (20 atoms, 36 k-points): 17 s on 4 vCPUs (AMD EPYC).", "Our DFT code, HSE06 single point (20 atoms, 36 k-points): 94 s on 16 vCPUs (AMD EPYC).", "Our DFT code, r²SCAN single point with band energies (20 atoms, 64 k-points, bands at 4 k-points): 37 s on 4 vCPUs (AMD EPYC).", "Our DFT code, r²SCAN DFPT Γ-point phonons, permittivity and Born charges with their ground state (20 atoms, 49 k-points, further k-points of its own for the field's response): 2.1 min on 16 vCPUs (AMD EPYC).", "pydefect, finite-size charge corrections, 15 runs: 3 to 12 s each on 4 vCPUs (AMD EPYC), summing to 72 s.", "Its runs, timed or not, include those on the perfect crystal, and any on an element, but not those behind its hull of competing phases."]}}